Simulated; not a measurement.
{"material": "amorphous SiO₂/largely crystalline HfO₂ with an oxide layer of 50% Nb and 50% Sn", "family": "dipole layers between amorphous silica and largely crystalline hafnia", "design": {"dopant": "Sn", "codopant": "Nb", "share": 50}, "added_cations_1e14_per_cm2": {"Nb": 3.63, "Sn": 3.63}, "method": "Learned potentials made this structure. NEP89 quenched the two films, and PET-MAD relaxed them, and then, with every mass set to 25 u, melted the middle of the stack at 5000 K, held it at 3200 K for 4.5 ps, cooled it to 1400 K in 9 ps and then to 100 K, and relaxed it. r²SCAN at 500 eV (PAW, Γ point, dipole correction) then relaxed it for up to 12 steps, towards 0.12 eV/Å. Atoms tagged 0 stayed where the potentials put them, and those tagged 2 moved as one body. The undoped stacks' and crystalline oxides' values were calculated beforehand in the DFT code, with the same PAW files. A threshold shift is the vacuum step of a blank, which is the same stack with a layer of HfO₂, less this stack's.", "check_against_measurements": "This method missed its check: for six elements, differences between mean shifts were 0.32 V off, where 0.25 was allowed and predicting no change gives 0.44. That supports a large change's direction, and not its size. The other quantities are unchecked. No measured shift was compared for Nb. No measured shift was compared for Sn.", "limits": "There is no silicon channel, gate metal or fixed charge, and the layer was put at the interface by hand. The potentials have no explicit long-range electrostatics. PET-MAD's energies favour large dipoles more than r²SCAN's do, so it probably exaggerates differences between layers. The slab's free faces can set its gap. The melt's height is fixed by an assumed volume for each oxide, which the added thickness mostly repeats.", "note": "This is one small glass. Its step scatters from glass to glass by 0.6 to 1.2 V, depending on the layer, so only the mean of many is a prediction. A state's shares are as the DFT code divides it among the atoms, and another division would give other shares.", "zero_of_the_shifts": "The blank only adds HfO₂ to HfO₂, which should shift nothing, yet its vacuum step lies 0.26 ± 0.05 V from that of the stack with no layer, for an unknown cause. So the zero of these shifts is unsure by about that much, and those from the blank were mostly more negative than the measured ones. This layer's mean shift is negative from the blank and positive from the stack with no layer, so the calculation doesn't show which way it moves a threshold.", "threshold_shift_of_all_cells_V": {"mean": -0.095, "standard_error": 0.073, "cells": 119, "mean_from_the_stack_with_no_layer": 0.182}, "r2SCAN": {"vacuum_step_hafnia_less_silica_eV": -1.897, "slab_gap_eV": 2.483, "highest_filled_state_shares": {"O": 0.94, "Si": 0.01, "Hf": 0.03, "Nb": 0.01, "Sn": 0.0}, "lowest_empty_state_shares": {"O": 0.34, "Si": 0.0, "Hf": 0.05, "Nb": 0.55, "Sn": 0.06}, "threshold_shift_V": 1.149, "largest_force_left_eV_per_angstrom": 2.575, "dopants": {"Nb": {"effective_coordination_number": 5.1, "oxygen_bond_angstrom": 1.956, "share_of_its_oxygens_on_Si": 0.14, "share_of_its_oxygens_on_Hf": 0.86}, "Sn": {"effective_coordination_number": 5.4, "oxygen_bond_angstrom": 2.049, "share_of_its_oxygens_on_Si": 0.2, "share_of_its_oxygens_on_Hf": 0.8}}, "Si_O_Si_bridges": 44, "oxygens_on_one_Si": 8, "O_O_bonds": 0}, "structure_from_the_learned_potentials": {"cell_angstrom": [10.5, 10.5, 29.0], "elements": "O Si Si O Si Si O O O O O O O O Si Si O Si O O Si O Si O O O O O O O O O Si Si Si Si O Si O O O O O O O O O Si Si Si O O Si O Si Si Si O O Si O Si O O O O O O O O Si O O O O Hf O Hf Hf O O Hf O O Hf O O O O O O O O O Hf O O O O Hf Hf O Hf Hf Hf O O Hf O Hf O O Hf Hf Hf O Hf O Hf Hf O Hf O O O O O O O O O O O O Hf O O Hf O O Hf Hf O O Nb Sn O O O O O O Nb O O O O O O O Nb Nb O O Sn O O Sn Sn O", "tags": "00111101010010011110101010000111100000111001111110000100010111100000100121211221211121122222111212121221122221222221121211111112212111122221121211111111111111111111111111", "positions_angstrom": [[3.792, 8.636, 7.434], [7.759, 6.128, 5.701], [9.76, 1.065, 9.193], [4.892, 9.483, 11.928], [10.378, 8.777, 8.648], [0.408, 9.929, 11.188], [2.529, 9.743, 5.505], [4.012, 5.311, 9.635], [0.84, 8.974, 7.308], [9.614, 7.366, 8.679], [9.82, 1.981, 7.836], [0.315, 0.647, 5.816], [0.696, 8.795, 10.035], [5.934, 2.507, 5.41], [5.158, 8.145, 8.175], [5.575, 0.53, 11.748], [7.795, 3.567, 11.673], [3.193, 1.089, 8.888], [4.254, 1.374, 12.106], [5.305, 6.587, 7.793], [1.058, 4.011, 12.557], [7.894, 6.068, 7.312], [4.821, 5.278, 11.069], [7.062, 10.428, 5.364], [6.495, 3.148, 9.373], [6.581, 5.103, 5.252], [7.075, 1.338, 7.562], [5.059, 8.904, 5.127], [7.426, 7.683, 5.292], [5.154, 8.347, 9.737], [2.864, 7.966, 10.884], [6.047, 0.712, 10.184], [7.364, 4.221, 10.255], [0.003, 4.905, 5.84], [1.467, 10.311, 6.589], [2.9, 5.617, 5.634], [6.392, 8.9, 7.432], [5.436, 4.038, 5.718], [4.418, 3.838, 11.657], [4.486, 6.377, 12.243], [8.774, 1.809, 10.24], [0.161, 3.307, 5.686], [8.515, 2.015, 5.514], [6.372, 5.434, 10.666], [1.876, 5.225, 11.8], [0.531, 0.799, 10.22], [2.963, 2.308, 9.968], [9.058, 2.538, 11.708], [6.094, 1.662, 8.835], [7.073, 1.446, 5.944], [10.377, 5.223, 7.438], [4.625, 1.343, 8.142], [3.629, 8.592, 5.798], [8.635, 4.905, 9.482], [6.535, 8.962, 5.793], [9.963, 1.967, 6.216], [4.356, 5.309, 8.057], [2.172, 2.807, 12.597], [9.2, 5.596, 5.118], [3.397, 2.596, 11.534], [3.31, 10.26, 9.816], [4.004, 9.061, 10.606], [9.365, 10.068, 8.645], [1.372, 5.433, 5.166], [4.016, 4.548, 5.047], [2.956, 5.472, 7.259], [5.168, 4.098, 7.333], [2.117, 0.875, 7.663], [0.327, 1.161, 16.82], [3.246, 7.139, 5.226], [9.157, 5.873, 8.291], [9.388, 9.643, 11.666], [4.272, 7.528, 23.953], [0.845, 3.997, 20.177], [0.775, 10.342, 23.908], [2.161, 1.581, 16.052], [4.192, 1.286, 19.957], [0.774, 3.722, 22.418], [4.275, 8.974, 22.431], [7.209, 8.676, 13.53], [6.026, 5.137, 21.937], [2.538, 5.354, 19.839], [1.182, 3.51, 16.394], [0.83, 6.602, 19.938], [4.273, 3.721, 22.421], [8.685, 0.798, 18.249], [4.366, 3.991, 20.243], [6.026, 10.387, 21.947], [0.773, 5.088, 23.894], [7.772, 10.341, 23.908], [7.776, 5.089, 23.894], [2.524, 5.136, 21.938], [7.718, 9.217, 20.236], [9.246, 1.591, 12.987], [2.301, 0.045, 19.799], [7.771, 2.284, 23.949], [0.79, 7.333, 13.137], [7.771, 7.528, 23.952], [5.687, 6.716, 18.107], [6.023, 6.384, 23.524], [7.678, 2.529, 18.874], [4.272, 2.282, 23.952], [0.774, 8.976, 22.434], [0.207, 5.369, 15.787], [5.422, 8.105, 13.948], [2.524, 2.607, 22.136], [9.524, 7.861, 22.142], [7.774, 8.975, 22.432], [9.522, 10.388, 21.952], [6.078, 5.331, 19.722], [6.023, 7.861, 22.141], [2.523, 10.388, 21.949], [9.523, 6.382, 23.524], [9.522, 1.14, 23.533], [2.523, 6.383, 23.524], [7.944, 6.109, 18.805], [9.505, 10.282, 19.833], [0.774, 2.284, 23.948], [0.81, 2.792, 18.375], [6.023, 1.136, 23.53], [0.916, 7.367, 15.962], [9.282, 10.263, 16.573], [7.599, 1.324, 20.392], [4.975, 9.547, 15.153], [4.337, 6.567, 20.182], [9.869, 9.722, 14.682], [2.164, 10.39, 15.218], [9.523, 2.609, 22.138], [4.278, 10.34, 23.905], [4.332, 9.191, 20.294], [4.275, 5.087, 23.894], [2.739, 3.809, 18.453], [5.427, 9.402, 18.057], [0.582, 1.224, 19.73], [6.114, 10.431, 19.858], [9.524, 5.136, 21.936], [6.022, 2.608, 22.137], [7.772, 3.723, 22.419], [2.524, 7.862, 22.141], [0.787, 9.306, 20.386], [9.635, 5.265, 19.632], [2.524, 1.138, 23.531], [5.97, 3.774, 18.372], [0.774, 7.528, 23.952], [2.446, 6.929, 12.354], [5.711, 0.297, 16.43], [9.416, 3.504, 18.448], [7.739, 4.091, 20.31], [2.52, 1.405, 18.115], [10.113, 9.106, 18.142], [8.725, 5.696, 15.955], [0.611, 4.573, 14.001], [4.26, 7.902, 18.75], [8.03, 8.437, 16.748], [1.433, 9.926, 12.432], [10.356, 3.521, 11.626], [3.188, 7.89, 13.87], [6.058, 1.328, 18.25], [4.286, 1.84, 16.508], [0.152, 5.684, 17.835], [7.386, 6.781, 16.773], [4.274, 2.588, 18.615], [6.721, 0.763, 12.793], [2.86, 6.624, 18.17], [1.006, 7.628, 18.051], [6.094, 6.839, 15.417], [2.564, 9.048, 18.398], [8.396, 10.264, 13.247], [1.257, 8.952, 14.235], [7.576, 0.526, 15.786]]}, "structure_after_r2SCAN": {"cell_angstrom": [10.5, 10.5, 29.0], "elements": "O Si Si O Si Si O O O O O O O O Si Si O Si O O Si O Si O O O O O O O O O Si Si Si Si O Si O O O O O O O O O Si Si Si O O Si O Si Si Si O O Si O Si O O O O O O O O Si O O O O Hf O Hf Hf O O Hf O O Hf O O O O O O O O O Hf O O O O Hf Hf O Hf Hf Hf O O Hf O Hf O O Hf Hf Hf O Hf O Hf Hf O Hf O O O O O O O O O O O O Hf O O Hf O O Hf Hf O O Nb Sn O O O O O O Nb O O O O O O O Nb Nb O O Sn O O Sn Sn O", "tags": "00111101010010011110101010000111100000111001111110000100010111100000100121211221211121122222111212121221122221222221121211111112212111122221121211111111111111111111111111", "positions_angstrom": [[3.792, 8.636, 7.434], [7.759, 6.128, 5.701], [9.756, 1.014, 9.14], [4.888, 9.476, 11.867], [10.36, 8.746, 8.592], [0.438, 9.851, 11.063], [2.529, 9.743, 5.505], [4.027, 5.246, 9.635], [0.84, 8.974, 7.308], [9.57, 7.365, 8.672], [9.82, 1.981, 7.836], [0.315, 0.647, 5.816], [0.724, 8.713, 9.946], [5.934, 2.507, 5.41], [5.158, 8.145, 8.175], [5.573, 0.517, 11.7], [7.955, 3.586, 11.635], [3.189, 1.082, 8.88], [4.241, 1.322, 12.14], [5.305, 6.587, 7.793], [1.015, 3.949, 12.391], [7.894, 6.068, 7.312], [4.836, 5.188, 11.044], [7.062, 10.428, 5.364], [6.496, 3.139, 9.406], [6.581, 5.103, 5.252], [7.075, 1.338, 7.562], [5.059, 8.904, 5.127], [7.426, 7.683, 5.292], [5.177, 8.342, 9.734], [2.896, 7.861, 10.779], [6.013, 0.693, 10.143], [7.404, 4.21, 10.251], [0.003, 4.905, 5.84], [1.467, 10.311, 6.589], [2.9, 5.617, 5.634], [6.392, 8.9, 7.432], [5.436, 4.038, 5.718], [4.429, 3.77, 11.677], [4.469, 6.295, 12.208], [8.74, 1.712, 10.18], [0.161, 3.307, 5.686], [8.515, 2.015, 5.514], [6.391, 5.387, 10.716], [1.959, 5.177, 11.812], [0.553, 0.735, 10.136], [2.946, 2.273, 10.01], [9.171, 2.515, 11.558], [6.094, 1.667, 8.82], [7.073, 1.446, 5.944], [10.377, 5.223, 7.438], [4.625, 1.343, 8.142], [3.629, 8.592, 5.798], [8.648, 4.898, 9.47], [6.535, 8.962, 5.793], [9.963, 1.967, 6.216], [4.356, 5.309, 8.057], [2.194, 2.776, 12.717], [9.2, 5.596, 5.118], [3.394, 2.542, 11.563], [3.294, 10.242, 9.795], [3.985, 9.034, 10.558], [9.343, 10.03, 8.598], [1.372, 5.433, 5.166], [4.016, 4.548, 5.047], [2.956, 5.472, 7.259], [5.168, 4.098, 7.333], [2.117, 0.875, 7.663], [0.531, 1.704, 16.151], [3.246, 7.139, 5.226], [9.157, 5.873, 8.291], [9.441, 9.631, 11.58], [4.532, 8.05, 23.391], [1.148, 4.459, 19.602], [1.034, 10.864, 23.346], [2.371, 1.995, 15.322], [4.449, 1.782, 19.258], [1.034, 4.244, 21.856], [4.534, 9.496, 21.869], [7.327, 8.724, 13.256], [6.286, 5.659, 21.374], [2.836, 5.768, 19.28], [1.607, 3.997, 15.769], [1.019, 7.075, 19.456], [4.533, 4.243, 21.858], [8.921, 1.279, 17.689], [4.607, 4.519, 19.709], [6.285, 10.909, 21.384], [1.033, 5.609, 23.331], [8.031, 10.863, 23.345], [8.036, 5.61, 23.331], [2.784, 5.658, 21.375], [7.992, 9.727, 19.687], [9.389, 1.622, 12.86], [2.553, 0.589, 19.202], [8.031, 2.806, 23.387], [0.976, 6.98, 13.544], [8.031, 8.05, 23.39], [5.966, 7.198, 17.706], [6.282, 6.906, 22.961], [7.913, 3.017, 18.29], [4.531, 2.804, 23.389], [1.034, 9.497, 21.871], [0.485, 5.887, 15.146], [5.549, 8.2, 13.726], [2.784, 3.129, 21.574], [9.784, 8.383, 21.579], [8.033, 9.497, 21.87], [9.782, 10.909, 21.389], [6.271, 5.765, 19.206], [6.282, 8.382, 21.578], [2.782, 10.91, 21.387], [9.782, 6.904, 22.961], [9.782, 1.662, 22.97], [2.783, 6.905, 22.961], [8.253, 6.535, 18.203], [9.776, 10.824, 19.291], [1.033, 2.806, 23.386], [1.102, 3.349, 17.665], [6.282, 1.658, 22.968], [1.223, 7.876, 15.752], [9.589, 10.708, 16.104], [7.826, 1.848, 19.824], [5.139, 9.722, 14.842], [4.569, 7.077, 19.73], [10.093, 9.815, 14.378], [2.377, 10.67, 14.827], [9.782, 3.13, 21.575], [4.537, 10.862, 23.343], [4.615, 9.71, 19.764], [4.534, 5.609, 23.331], [3.09, 4.288, 17.842], [5.689, 9.859, 17.55], [0.847, 1.729, 19.074], [6.394, 10.914, 19.285], [9.784, 5.658, 21.374], [6.281, 3.13, 21.575], [8.032, 4.245, 21.856], [2.784, 8.384, 21.579], [1.05, 9.828, 19.83], [9.912, 5.68, 19.058], [2.783, 1.66, 22.969], [6.18, 4.231, 17.793], [1.033, 8.05, 23.39], [2.558, 6.902, 12.326], [5.975, 0.627, 15.881], [9.669, 3.923, 17.884], [7.983, 4.581, 19.74], [2.728, 1.892, 17.427], [10.361, 9.594, 17.655], [9.059, 6.222, 15.45], [0.22, 4.464, 13.66], [4.521, 8.373, 18.281], [8.225, 8.851, 16.298], [1.565, 9.661, 12.218], [10.552, 3.356, 11.256], [3.337, 7.991, 13.703], [6.375, 1.761, 17.592], [4.556, 2.211, 15.899], [0.528, 5.994, 17.301], [7.675, 7.174, 16.332], [4.525, 2.998, 17.84], [6.754, 0.828, 12.677], [3.129, 7.094, 17.711], [1.258, 8.099, 17.717], [6.228, 6.961, 15.125], [2.818, 9.528, 17.913], [8.455, 10.352, 13.135], [1.468, 9.053, 14.136], [7.836, 0.727, 15.154]]}, "run_times": ["melt and quench of 2 cells with the learned potential PET-MAD, 64 runs (170 atoms): 2,131 to 8,545 s each on 4 vCPUs (AMD EPYC, Intel Xeon).", "r²SCAN relaxation, 128 runs (170 atoms): 104 to 881 s each on 16 vCPUs (AMD EPYC, Intel Xeon).", "HSE06 single point, 3 runs (170 atoms): 659 to 1,040 s each on 16 vCPUs (AMD EPYC, Intel Xeon)."]}